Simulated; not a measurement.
{"formula": "Ti6Ga2N", "space_group": "I4/mmm", "property": "orbital make-up of the electronic states", "method": {"name": "r²SCAN, with Löwdin's projections of the states", "program": "our DFT code", "known_error": "In our tests on 61 crystals, our DFT code and VASP agreed within 0.05 eV on a centre and 1 point on a share nine times in ten, but another choice of orbitals often changes a share by 10 to 60% of itself, and typically moves a centre by 0.1 eV, or by 0.3 for an early metal's d and 0.7 for a metal's p."}, "notes": ["Our DFT code projects the states on free atoms' orbitals, made orthogonal by Löwdin's method, and our own script averages over energy, so counts and shares are approximate.", "A shell's centre is the mean energy of the middle 80% of its filled states, over all its element's atoms, and its marks are the means around their 10% and 90% points. Its count includes its share of the bonds, so a formally empty shell has one too.", "What a shell has below the lowest energy that is counted, as in the 2s bands of N, O and F, is left out, so its count can be short.", "Energies are from the Fermi level, and states are counted down to −12 eV, or −17 for Ga 4s. A shell may have gaps between its marks, so its centre is a mean and needn't be a level. Weight in a distant band can pull a mark far out, and the centre too.", "Densities of states are of both spins, and are converged to about 5%, except beside narrow peaks and in dips. Those at the Fermi level are averaged over about 0.1 eV, so beside a steep edge they take in its tail.", "The rest of the states lies in shells that aren't named, such as most elements' outer s, or in no orbital, as between the atoms. Most metals' empty p shells aren't projected on, so their neighbours' counts and shares take in part of that weight."], "caution": "The crystal's structure or ground state is in some doubt; see the notes after the results.", "values": {"filled_shells": {"Ti 3d": {"electrons_per_atom": 2.8, "centre_eV": -1.42, "lower_mark_eV": -4.7, "upper_mark_eV": -0.2}, "Ga 4s": {"electrons_per_atom": 1.2, "centre_eV": -6.91, "lower_mark_eV": -7.9, "upper_mark_eV": -4.6}, "Ga 4p": {"electrons_per_atom": 2.7, "centre_eV": -2.37, "lower_mark_eV": -4.5, "upper_mark_eV": -1.2}, "N 2p": {"electrons_per_atom": 4.2, "centre_eV": -5.29, "lower_mark_eV": -5.9, "upper_mark_eV": -3.1}}, "states_at_the_fermi_level_per_eV_per_atom": 0.65, "mean_states_per_eV_per_atom_in_ranges_from_the_fermi_level": {"−1.5 to 0 eV": 0.86, "−0.3 to 0 eV": 1.32, "0 to 0.3 eV": 0.49, "0 to 1.5 eV": 0.83}, "shares_at_the_fermi_level_percent": {"Ti 3d": 90, "Ga 4p": 3, "N 2p": 2, "the rest": 6}, "states_at_the_fermi_level_per_eV_per_atom_of_its_element": {"Ti 3d": 0.88, "Ga 4s": 0.007, "Ga 4p": 0.09, "N 2p": 0.091}}, "structure": {"cell": {"a": 5.896, "c": 7.666}, "sites": [["Ti", "4e", 0, 0, 0.2703], ["Ti", "8h", 0.2486, 0.2486, 0], ["Ga", "4d", 0, 0.5, 0.25], ["N", "2a", 0, 0, 0]], "relaxed_in": "r²SCAN", "starting_structure": "a calculated one from the Alexandria database"}, "ground_state": {"method": "r²SCAN", "program": "our DFT code", "energy_above_hull_meV_per_atom": 62, "magnetic_order": "antiferromagnetic"}, "notes_on_the_results": {"notes": ["Within 1.5 eV of the Fermi level the density of states, per eV and atom and averaged over about 0.1 eV, is highest (1.55) at −0.25 eV. It stays above half of that from −0.47 to −0.03 eV. Within 1.5 eV of the Fermi level it is lowest (0.38) at −1.00 eV.", "The remaining notes are on the crystal's structure and ground state.", "Only some starts reach its moments, and DFT often gives such a metal moments that the real one lacks, so this one's may not be real."]}, "run_times": {"this_property": ["Our DFT code, r²SCAN single point with density of states (18 atoms, 180 k-points, 1,089-point k-mesh for the density of states, spin-polarised): 72 s on 16 vCPUs (AMD EPYC)."]}}